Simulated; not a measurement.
{"step": "Al(C2H5)3F* → Al(C2H5)3* + F*", "face": "RhAl(110)", "about": "Part of a network of reactions for the thermal atomic layer deposition of RhAl on itself. The slab was cut from the crystal at rev-vdW-DF2's lattice (a = 2.990 Å), and is 6.4 Å thick, with its lowest 50% of atoms held and Al and Rh outermost. In rev-vdW-DF2 it had the lowest surface energy of 8 endings of 5 low-index faces that aren't polar, each in its smallest cell, at chemical potentials midway between those of the film's equilibria with its two neighbouring solids. In rev-vdW-DF2's tests of this slab with Cl, CO and an adatom, a finer k-mesh than the energies' moved an energy of adsorption by up to 0.04 eV (2.3%), a wider cell (where the site was the same) by 0.009 eV (0.5%), and more held layers by 0.06 eV (3.7%), where the percentages are of those energies' mean size.", "method": "Plane-wave PAW DFT in our DFT code. rev-vdW-DF2 made the structures and vibrations, from starts that learned potentials proposed, and r²SCAN+rVV10, optB88-vdW and RPBE are single points on those structures. optB88-vdW is close kin to rev-vdW-DF2, so their agreement shows little, and RPBE has no dispersion, so it binds large fragments too weakly. A star marks what is adsorbed. Each fragment is alone in its cell on a clean face, where a film that grows is crowded and rough. Energies are electronic, with no zero-point energy unless they say so. The slab is Al32Rh32, with its lowest 32 atoms held, in a cell of 1.01 nm² by 25 Å, with a dipole correction. Its k-mesh is 2×2 shifted for structures and 3×3 for energies, which are extrapolated from a Gaussian smearing of 0.2 eV. Each energy had a search for lower electronic states. rev-vdW-DF2's also tested for a magnet, and the other methods have spin only where it found one. Wavenumbers are with the slab held still, so by the reduced mass the stretch of a bond to one of its atoms is too low, by up to about half where that atom is much the lighter. Reactants and products are each at their lowest found, and apart, from runs that aren't among those timed here. For a metal complex that any cycle doses, a whole silane, H2, O2, O3 and N2O, that is only among the forms in which it lands from the gas. Atoms count as bonded within 1.22 times the sum of their covalent radii plus 0.1 Å, and hollows of different stacking aren't told apart.", "search": "The learned potential PET-MAD began 18 scans and 40 guesses with the bonds half made, and refined the lowest, which it also tried at 24 other places. Another learned potential climbed from 32 copies of the lowest tops. A second search began from a low pose of Al(C2H5)3F* that DFT had relaxed, and DFT also tried pulling that apart. DFT tried 5 of the lowest paths, and a lower one may exist. Moves between sites and conformers are taken to be faster than the step. One calculator jumped between all these structures, which is the likely cause of any warning on its trajectory's energy.", "known_errors": ["Against 15 barriers of small molecules on Ru, Rh, Ir and NiAl, derived from measurements (three are those of functionals that match molecular beams, one of them RPBE), the mean absolute error was 0.41 eV (46% of the mean size) in rev-vdW-DF2, 0.50 (55%) in r²SCAN+rVV10, 0.35 (39%) in optB88-vdW and 0.16 (18%) in RPBE. On average rev-vdW-DF2 put the 7 from the gas 0.56 eV (77%) too low, the 5 splittings on the surface 0.29 eV (31%) too low and the 3 recombinations 0.28 eV (22%) too high. In rev-vdW-DF2, 29 differences between them of over 0.2 eV (0.87 on average) were 58% off, and 86% had the right sign. So rev-vdW-DF2 missed our pass mark (0.2 eV and 25%, with differences under 50% off and 85% right in sign). RPBE met it. Trends between faces are barely tested. No measured case had a halogen, a precursor or a large ligand, or was on Mo or a silicide.", "In all 26 whole reactions that were checked against tabulated enthalpies (of metal halides, carbonyls and RuO₄), all four methods put the way from the gaseous precursor to the film too far uphill, by a mean 1.6 to 1.9 eV a molecule (47% to 57% of the mean size). Their spread doesn't show this error, and how it's shared among the steps is unknown.", "A random 162 steps were searched again on PET-MAD alone, about three times as hard and from another seed. In rev-vdW-DF2 its top was over 0.1 eV lower (about 14% of a typical barrier) in 24, and that much higher in 11. Only 10 of the lower ones were converged saddles that lead to the products, and those were at most 0.5 eV lower.", "As a test of the program alone, VASP made r²SCAN+rVV10 single points on the same structures for 1099 steps of smaller fragments without spin. Its barriers differed from our DFT code's by a mean 0.004 eV (0.6% of their mean size), and by at most 0.03."], "outcome": "The top is a saddle that was converged on DFT's forces, with a negative curvature along its mode. DFT relaxations from its two sides gave the structures before and after it. Those could stop at 0.05 eV/Å, so either may be a shelf and no true minimum.", "top_above_the_reactants_eV": {"rev-vdW-DF2": 0.47, "r²SCAN+rVV10": 0.52, "optB88-vdW": 0.42, "RPBE": 0.36, "range": "0.16 eV, 36% of their mean size (0.10 eV without RPBE)"}, "reaction_energy_eV": {"rev-vdW-DF2": 0.52, "r²SCAN+rVV10": 0.75, "optB88-vdW": 0.38, "RPBE": 0.11, "range": "0.64 eV, 145% of their mean size (0.37 eV without RPBE)", "signs": "agree"}, "rates": {"about": "By transition-state theory, at kT/h over the highest in free energy of the top and the two sides, with no tunnelling, diffusion or count of equivalent paths. Where two fragments meet, a constant is per site, and is to be multiplied by both coverages. The adsorbate's atoms vibrate harmonically on a rigid slab, with imaginary modes and those under 50 cm⁻¹ raised to that, which understates the entropy of what is loosely bound.", "°C": [200, 300, 400], "forward": {"rev-vdW-DF2_zero_point_change_to_the_top_eV": 0.0, "rev-vdW-DF2_prefactor_over_the_top_at_300_°C_per_s": "5.1e+12", "log10_rate_constant_per_s": {"rev-vdW-DF2": [7.7, 8.6, 9.2], "r²SCAN+rVV10": [7.1, 8.1, 8.8], "optB88-vdW": [8.2, 9.0, 9.6], "RPBE": [8.8, 9.5, 10.0], "range": [1.7, 1.4, 1.2], "range_without_RPBE": [1.1, 0.9, 0.8]}}, "backward": {"rev-vdW-DF2_zero_point_change_to_the_top_eV": 0.05, "rev-vdW-DF2_prefactor_over_the_top_at_300_°C_per_s": "7.2e+10", "log10_rate_constant_per_s": {"rev-vdW-DF2": [10.9, 10.8, 10.8], "r²SCAN+rVV10": [12.8, 12.4, 12.1], "optB88-vdW": [10.0, 10.1, 10.2], "RPBE": [7.7, 8.2, 8.6], "range": [5.1, 4.2, 3.5], "range_without_RPBE": [2.8, 2.3, 1.9]}}}, "in_rev-vdW-DF2": {"apart": {"Al(C2H5)3F*": "Al to 2 Al and 2 Rh; C to 1 Rh (×2); F to 1 Al", "Al(C2H5)3*": "Al to 1 Al and 2 Rh; C to 1 Rh", "F*": "F to 1 Al"}, "along_the_path": {"before": {"eV_against_the_top_on_the_structures_mesh": -0.41, "parting_Al1–F23_Å": 1.86, "bonded": "Al to 2 Al and 2 Rh; C to 1 Rh (×2); F to 1 Al"}, "top": {"eV_against_the_top_on_the_structures_mesh": 0.0, "parting_Al1–F23_Å": 2.76, "bonded": "Al to 2 Al and 2 Rh; C to 1 Rh (×2); F to 1 Al"}, "after": {"eV_against_the_top_on_the_structures_mesh": -0.01, "parting_Al1–F23_Å": 3.01, "bonded": "Al to 1 Al and 2 Rh; C to 1 Rh (×2); F to 1 Al"}}, "at_the_top": {"bonds_to_the_slab_Å": {"Al1–Rh(s)": [2.49, 2.5], "Al1–Al(s)": [2.75, 3.17], "C2–Rh(s)": [2.31], "C16–Rh(s)": [2.31], "F23–Al(s)": [1.74]}, "own_bonds_Å": {"Al1–C2": 2.27, "Al1–H4": 1.98, "C2–C5": 1.53, "Al1–C9": 1.99, "C9–C12": 1.53, "Al1–C16": 2.28, "Al1–H18": 1.98, "C16–C19": 1.53}, "bader_charge_e": -0.37, "bader_charges_e": {"Al1": 2.09, "C2": -0.35, "C5": 0.03, "C9": -0.65, "C12": 0.03, "C16": -0.35, "C19": 0.03, "F23": -0.9}, "work_function_eV": {"clean": 5.05, "with_it": 4.38}, "d_band_centre_of_the_bonded_atoms_when_clean_eV": -1.61, "largest_move_of_a_slab_atom_Å": 0.26, "wavenumbers_cm-1": "52i 52 56 83 96 109 142 154 163 174 197 221 232 248 254 269 277 294 311 328 381 384 486 554 587 602 619 907 908 915 950 960 965 1000 1003 1006 1177 1179 1181 1213 1224 1241 1345 1350 1362 1388 1393 1406 1416 1425 1433 1439 1449 1455 2670 2715 2788 2853 2892 2908 2909 2921 2927 2932 2932 2959 2998 3001 3020", "structure_Å": "Al1 0.00 0.00 1.98; C2 1.95 1.14 2.23; H3 2.99 0.79 2.16; H4 1.64 0.41 3.03; C5 1.92 2.53 2.87; H6 0.92 2.99 2.88; H7 2.58 3.22 2.30; H8 2.29 2.51 3.91; C9 -1.03 0.94 3.41; H10 -0.40 0.97 4.32; H11 -1.07 1.98 3.05; C12 -2.45 0.49 3.78; H13 -2.45 -0.48 4.29; H14 -2.93 1.21 4.46; H15 -3.10 0.41 2.89; C16 -0.44 -2.22 2.24; H17 0.33 -3.01 2.20; H18 0.01 -1.63 3.09; C19 -1.75 -2.80 2.78; H20 -2.58 -2.09 2.77; H21 -1.63 -3.18 3.81; H22 -2.07 -3.66 2.15; F23 2.25 -1.60 1.95; Al(s) 2.15 -1.51 0.21; Al(s) -1.44 1.03 -0.11; Rh(s) 1.21 1.03 0.05; Rh(s) -0.57 -1.47 0.06"}}, "notes": ["In rev-vdW-DF2, r²SCAN+rVV10 the top lies below the reactants or the products, so the barrier is only the rise to the higher of those."], "doubts": ["Some of these results are doubtful; see the notes after them."], "notes_on_the_results": {"doubts": ["Al(C2H5)3F* is 0.16 eV higher in rev-vdW-DF2 in the lowest pose found with no bond past the usual limit."]}, "run_times": ["a search for a fragment's poses with the learned potential PET-MAD (87 atoms): 785 s on 16 vCPUs (Intel Xeon).", "a search for a step's saddles with the learned potential PET-MAD, 2 runs (87 atoms): 661 to 2,421 s each on 16 vCPUs (AMD EPYC, Intel Xeon).", "rev-vdW-DF2 search for a saddle and its ends in our DFT code, with the learned potential PET-MAD choosing the steps, 5 runs (87 atoms): 757 to 5,374 s each on 16 vCPUs (AMD EPYC, Intel Xeon).", "rev-vdW-DF2 relaxation of a slab in our DFT code (64 atoms): 21 s on 16 vCPUs (AMD EPYC).", "rev-vdW-DF2 single point on a slab in our DFT code, with a search for lower electronic states, 3 runs (64 to 87 atoms): 12 to 200 s each on 16 vCPUs (AMD EPYC).", "r²SCAN+rVV10 single point on a slab in our DFT code, with a search for lower electronic states, 2 runs (64 to 87 atoms): 72 to 209 s each on 16 vCPUs (AMD EPYC, Intel Xeon).", "optB88-vdW single point on a slab in our DFT code, with a search for lower electronic states, 2 runs (64 to 87 atoms): 21 to 42 s each on 16 vCPUs (AMD EPYC).", "RPBE single point on a slab in our DFT code, with a search for lower electronic states, 2 runs (64 to 87 atoms): 18 to 34 s each on 16 vCPUs (AMD EPYC).", "searches for saddles and their ends with a learned potential, and not DFT (87 atoms): 45 s on one shared H100.", "rev-vdW-DF2 force constants of an adsorbate by finite differences in our DFT code, 4 runs (87 atoms): 379 to 574 s each on 16 vCPUs (AMD EPYC, Intel Xeon)."]}